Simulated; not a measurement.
{"formula": "Ba6Ag3O", "space_group": "Cmc2_1", "property": "band gap", "method": {"name": "HSE06, without phonons or spin–orbit coupling", "program": "dft", "known_error": "In our tests HSE06 closed several narrow gaps, of up to 0.3 eV, and an optical one of 0.75 eV. A zero can also be false where the real crystal has a lower symmetry."}, "notes": ["The calculation keeps the crystal's symmetry, so it could miss a gap that needs orbitals or charges to order, or atoms to pair."], "structure": {"cell": {"a": 12.992, "b": 16.459, "c": 7.857}, "sites": [["Ba", "4a", 0, 0.0549, 0], ["Ba", "4a", 0, 0.2193, 0.4032], ["Ba", "8b", 0.1528, 0.2662, 0.9429], ["Ba", "8b", 0.1661, 0.4776, 0.4211], ["Ag", "4a", 0, 0.3926, 0.7008], ["Ag", "8b", 0.1674, 0.1037, 0.6436], ["O", "4a", 0, 0.2024, 0.0831]], "relaxed_in": "r²SCAN", "starting_structure": "a calculated one from the Alexandria database"}, "values": {"band_gap_eV": 0.0}, "ground_state": {"method": "r²SCAN", "program": "dft", "energy_above_hull_meV_per_atom": 43, "band_gap_eV": 0.0, "magnetic_order": "none"}, "run_times": {"this_property": ["HSE06 single point with band energies (20 atoms, 8 k-points, bands at 10 k-points): 96 s on 32 vCPUs (Intel Xeon).", "HSE06 single point (20 atoms, 8 k-points): 32 s on 32 vCPUs (Intel Xeon).", "Together these used 68 vCPU-minutes."]}}